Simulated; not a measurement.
{"formula": "La3PtTe2", "space_group": "I4/mmm", "property": "orbital make-up of the electronic states", "method": {"name": "r²SCAN+rVV10, with Löwdin's projections of the states", "program": "our DFT code", "known_error": "In our tests on 61 crystals, our DFT code and VASP agreed within 0.05 eV on a centre and 1 point on a share nine times in ten, but another choice of orbitals often changes a share by 10 to 60% of itself, and typically moves a centre by 0.1 eV, or by 0.3 for an early metal's d and 0.7 for a metal's p."}, "notes": ["Our DFT code projects the states on free atoms' orbitals, made orthogonal by Löwdin's method, and our own script averages over energy, so counts and shares are approximate.", "A shell's centre is the mean energy of the middle 80% of its filled states, over all its element's atoms, and its marks are the means around their 10% and 90% points. Its count includes its share of the bonds, so a formally empty shell has one too.", "Energies are from the Fermi level, and states are counted down to −12 eV, or −17 for La 5d, Te 5s and Te 5p. A shell may have gaps between its marks, so its centre is a mean and needn't be a level. Weight in a distant band can pull a mark far out, and the centre too.", "Densities of states are of both spins, and are converged to about 5%, except beside narrow peaks and in dips. Those at the Fermi level are averaged over about 0.1 eV, so beside a steep edge they take in its tail.", "The rest of the states lies in shells that aren't named, such as most elements' outer s, or in no orbital, as between the atoms. Most metals' empty p shells aren't projected on, so their neighbours' counts and shares take in part of that weight.", "The d shell of La is wide enough to take in part of the neighbours' states, so its weight in the filled states and at the Fermi level can be too high.", "The f shell of La is empty in the free atom, so its count is mixed in from other states, and its weight in the filled states and at the Fermi level depends much on the projection.", "These states are calculated without spin–orbit coupling, which would split Pt 5d and Te 5p."], "caution": "The crystal's structure or ground state is in some doubt; see the notes after the results.", "values": {"filled_shells": {"La 5d": {"electrons_per_atom": 2.1, "centre_eV": -2.79, "lower_mark_eV": null, "upper_mark_eV": -0.2}, "La 4f": {"electrons_per_atom": 0.2, "centre_eV": -2.66, "lower_mark_eV": -4.1, "upper_mark_eV": -0.2}, "Pt 5d": {"electrons_per_atom": 8.8, "centre_eV": -3.63, "lower_mark_eV": -4.1, "upper_mark_eV": -2.9}, "Te 5s": {"electrons_per_atom": 1.6, "centre_eV": -11.99, "lower_mark_eV": -12.2, "upper_mark_eV": -11.8}, "Te 5p": {"electrons_per_atom": 4.4, "centre_eV": -3.68, "lower_mark_eV": -4.7, "upper_mark_eV": -2.8}}, "states_at_the_fermi_level_per_eV_per_atom": 0.97, "mean_states_per_eV_per_atom_in_ranges_from_the_fermi_level": {"−1.5 to 0 eV": 0.33, "−0.3 to 0 eV": 0.74, "0 to 0.3 eV": 1.04, "0 to 1.5 eV": 1.07}, "shares_at_the_fermi_level_percent": {"La 5d": 77, "La 4f": 6, "Pt 5d": 3, "Te 5p": 2, "the rest": 11}, "states_at_the_fermi_level_per_eV_per_atom_of_its_element": {"La 5d": 1.49, "La 4f": 0.12, "Pt 5d": 0.18, "Te 5s": 0.002, "Te 5p": 0.065}}, "structure": {"cell": {"a": 4.54, "c": 18.695}, "sites": [["La", "2a", 0, 0, 0], ["La", "4e", 0, 0, 0.3533], ["Pt", "2b", 0, 0, 0.5], ["Te", "4e", 0, 0, 0.1741]], "relaxed_in": "r²SCAN+rVV10", "starting_structure": "a calculated one from the Alexandria database"}, "ground_state": {"method": "r²SCAN+rVV10", "program": "our DFT code", "energy_above_hull_meV_per_atom": 71, "magnetic_order": "ferromagnetic", "kind_of_order_is_decided_in_this_method": false}, "notes_on_the_results": {"notes": ["Part of La 5d lies far down, among the s bands, which pull its lower mark down to −6.5 eV, so that isn't given as a value.", "Within 1.5 eV of the Fermi level the density of states, per eV and atom and averaged over about 0.1 eV, is highest (3.00) at the upper end of that range. Unaveraged, it is under 0.002, as in a gap or a very light band, from about −2.33 to −1.38 eV.", "The remaining notes are on the crystal's structure and ground state.", "The magnetic order is undecided, since the lowest states are too close to rank with confidence. DFT often gives a metal weak moments that the real one lacks, so this one's may not be real."]}, "run_times": {"this_property": ["Our DFT code, r²SCAN+rVV10 single point with density of states (6 atoms, 8×8×8 k-mesh, 15×15×15 k-mesh for the density of states, spin-polarised): 46 s on 16 vCPUs (AMD EPYC)."]}}